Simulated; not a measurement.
{"formula": "Mg2NiF6", "space_group": "P4_2/mnm", "property": "lattice thermal conductivity", "of": {"temperature_K": 300}, "method": {"name": "the phonons' Boltzmann equation with three-phonon, four-phonon and isotope scattering but none by spins, and wave-like tunnelling between branches, on forces from r²SCAN+U", "program": "The DFT code, phono3py 4.13 and FourPhonon 1.3, with our own scripts for the force constants", "known_error": "In our test of r²SCAN near 300 K on 44 crystals that are bonded in three dimensions, it lay typically 13% above single crystals' measured values and 50% above polycrystals', and one in ten was off by a factor of 2. None of those was a metal or a magnet, or held hydrogen."}, "notes": ["The conductivity is a mean over directions, for the perfect lattice as it is at 0 K, whether or not that survives to this temperature.", "The force constants were fitted to the forces in 34 randomly displaced supercells, with Born charges found by perturbation theory with PBEsol+U, on the crystal as relaxed in that, with a U of 6.2 eV on Ni.", "The strongest bonds set the cubic forces' share, which says little of a loosely held atom.", "The carriers' medians are weighted by the heat that each mode carries, and that of the free path needn't be the product of the other two. These medians follow whichever modes still carry the heat, so more scattering can raise them.", "Branches are counted from the lowest at each wavevector.", "The phonons' mesh has 405 wavevectors, and a listed mode's share of the heat is that of all its equivalent wavevectors together. The modes nearest Γ also stand for the longer waves that the mesh misses, so their shares, and those of the lowest frequencies, depend on the mesh.", "Tunnelling between branches is in the conductivity, and is left out of the shares of the heat and of the medians.", "The crystal is taken as perfectly ordered, and any mixing of its elements on one kind of site, as in a solid solution, would usually lower the conductivity, and greatly if their masses differ widely.", "An element's sites are numbered in the order in which the structure lists them.", "The heat capacity and the diffusivity too are the vibrations' alone.", "Wavevectors q are in the reciprocal axes of the conventional cell.", "The remaining notes are on the crystal's structure and ground state.", "In our tests on five chlorides and bromides, the gap in r²SCAN with a U was up to 1.5 eV too narrow. We have tested no fluoride, whose gap may be several eV too narrow.", "r²SCAN+U can choose the wrong magnetic order, or give one to a crystal that really has none."], "values": {"conductivity_W_per_m_K": 14, "conductivity_by_axis_W_per_m_K": {"a": 13, "b": 13, "c": 17}, "isotopically_pure_conductivity_W_per_m_K": 15, "conductivity_in_100_nm_grains_W_per_m_K": 10, "conductivity_by_axis_within_one_100_nm_grain_W_per_m_K": {"a": 9.5, "b": 9.5, "c": 12}, "frequency_below_which_heat_is_carried_in_100_nm_grains_cm-1": {"50%": 123, "90%": 276}, "percent_of_heat_by_the_lowest_three_branches_in_100_nm_grains": 44, "lattice_thermal_diffusivity_mm2_per_s": 4.6, "isochoric_heat_capacity_MJ_per_m3_K": 3.09, "heat_carriers": {"median_free_path_nm": 25, "median_speed_km_per_s": 3.5, "median_lifetime_ps": 6.6, "percent_of_heat_capacity_that_carries_half_the_heat": 2.5}, "frequency_below_which_heat_is_carried_cm-1": {"50%": 109, "90%": 255}, "percent_of_heat_by_frequency_cm-1": {"0 to 50": 16, "50 to 100": 31, "100 to 150": 23, "150 to 200": 11, "200 to 250": 8, "250 to 300": 5, "300 to 350": 3, "over 350": 3}, "percent_of_heat_by_branch": {"1": 26, "2": 15, "3": 14, "4": 6, "5": 3, "6": 3, "7 to 54": 34}, "modes_that_carry_the_most_heat": [{"branch": 3, "at": "q = (1/9, 0, 1/5)", "equivalent_wavevectors": 8, "frequency_cm-1": 74, "speed_km_per_s": 6.8, "lifetime_ps": 15, "percent_of_heat": 3.3}, {"branch": 3, "at": "q = (1/9, 0, 0)", "equivalent_wavevectors": 4, "frequency_cm-1": 49, "speed_km_per_s": 6.0, "lifetime_ps": 28, "percent_of_heat": 3.0}, {"branch": 1, "at": "q = (1/9, 0, 1/5)", "equivalent_wavevectors": 8, "frequency_cm-1": 39, "speed_km_per_s": 3.6, "lifetime_ps": 42, "percent_of_heat": 2.6}, {"branch": 3, "at": "q = (0, 0, 1/5)", "equivalent_wavevectors": 2, "frequency_cm-1": 54, "speed_km_per_s": 7.4, "lifetime_ps": 32, "percent_of_heat": 2.2}, {"branch": 1, "at": "q = (1/9, 0, 0)", "equivalent_wavevectors": 4, "frequency_cm-1": 30, "speed_km_per_s": 3.7, "lifetime_ps": 52, "percent_of_heat": 2.1}, {"branch": 1, "at": "q = (2/9, 1/9, 1/5)", "equivalent_wavevectors": 16, "frequency_cm-1": 61, "speed_km_per_s": 4.0, "lifetime_ps": 14, "percent_of_heat": 1.6}, {"branch": 1, "at": "q = (2/9, 1/9, 0)", "equivalent_wavevectors": 8, "frequency_cm-1": 59, "speed_km_per_s": 5.4, "lifetime_ps": 15, "percent_of_heat": 1.6}, {"branch": 1, "at": "q = (1/9, 1/9, 1/5)", "equivalent_wavevectors": 8, "frequency_cm-1": 39, "speed_km_per_s": 3.2, "lifetime_ps": 33, "percent_of_heat": 1.5}], "heat_capacity_weighted_anharmonic_linewidth_percent_of_frequency": 1.3, "cubic_forces_at_classical_thermal_displacements_percent_of_harmonic": 20, "four_phonon_percent_of_heat_carrying_phonons_scattering": 7, "tunnelling_percent_of_conductivity": 5}, "structure": {"cell": {"a": 4.638, "c": 9.166}, "sites": [["Mg", "4e", 0, 0, 0.3331], ["Ni", "2a", 0, 0, 0], ["F", "4f", 0.3051, 0.3051, 0], ["F", "8j", 0.3019, 0.3019, 0.3315]], "relaxed_in": "r²SCAN+U (U = 2.4 eV on Ni)", "starting_structure": "a calculated one from the Alexandria database"}, "ground_state": {"method": "r²SCAN+U", "program": "dft", "energy_above_hull_meV_per_atom": 2, "magnetic_order": "antiferromagnetic"}, "notes_on_the_results": {"notes": ["The forces are those of the antiferromagnetic state that was calculated, at 0 K. Its spins then have less symmetry than the crystal, so the fit averages the force constants over their domains, and misses the harmonic forces by 0.6%. Heat that the spins carry is left out, and so is their scattering of phonons. That scattering would lower the lattice's part, above all where the spins are disordered. In our test at 300 K, MnF₂, MnO and MnTe, and NiO and Fe₂O₃ with a U, came out at 0.7 to 1.4 times their measured conductivities, but Cr₂O₃ at 3.4 times.", "The conductivity would be 8% higher without four-phonon scattering, and unchanged in the relaxation-time approximation.", "Our own correction for the longest sound waves, which phono3py's mesh samples poorly, gives 9% of the conductivity.", "The grains' walls are taken to scatter every phonon. The conductivity in grains includes 0.66 W/(m K) of tunnelling, which was calculated again with the walls' scattering added to the modes' widths. The values by axis within one grain include tunnelling.", "Tunnelling isn't calculated again for the mean values without four-phonon scattering and with one isotope of each element, but is held at 0.66 W/(m K).", "By the fitted force constants, the lowest optical mode at Γ is 77 cm⁻¹, moving the atoms mostly perpendicular to c, with 100% of its kinetic energy on F (68% on F2 and 32% on F1); and the lowest mode of the waves that double the cell, at Z, is 68 cm⁻¹, moving the atoms mostly perpendicular to c, with 49% of its kinetic energy on F (33% on F2 and 16% on F1), 28% on Ni and 22% on Mg. A mode can be low because its atoms are heavy, so these shares needn't show which atom is held most loosely.", "A separate calculation of its harmonic spectrum, by frozen waves, found no imaginary mode at its own wavevectors."]}, "run_times": {"this_property": ["Drawing of randomly displaced supercells: 3 s on 4 vCPUs (Intel Xeon).", "r²SCAN+U single point, 38 runs (spin-polarised): from 16 s (108 atoms, 4 k-points) to 1.7 min (180 atoms, 4 k-points) on 16 vCPUs (AMD EPYC), summing to 30 min.", "PBEsol+U single point (36 atoms, 24 k-points, spin-polarised): 30 s on 4 vCPUs (AMD EPYC).", "PBEsol+U single point (36 atoms, 90 k-points, spin-polarised): 19 s on 16 vCPUs (AMD EPYC).", "PBEsol+U relaxation (36 atoms, 24 k-points, spin-polarised, 5 steps): 23 s on 16 vCPUs (AMD EPYC).", "PBEsol+U single point with band energies, 2 runs (36 atoms, 90 k-points, spin-polarised): 37 s (bands at 30 k-points) and 58 s (bands at 54 k-points) on 16 vCPUs (AMD EPYC).", "PBEsol+U DFPT permittivity and Born charges with their ground state (36 atoms, 24 k-points, further k-points of its own for the field's response, spin-polarised): 47 s on 16 vCPUs (AMD EPYC).", "phono3py and FourPhonon, phonon Boltzmann transport with three-phonon scattering and randomly sampled four-phonon processes, after a fit of force constants to given forces (18 atoms, 405 three-phonon q-points): 2.7 min on 16 vCPUs (AMD EPYC).", "Together these used 9.5 vCPU-hours."]}}